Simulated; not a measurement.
{"formula": "ScMgPd2Al4", "space_group": "Amm2", "property": "plasma frequency and Fermi velocity", "method": {"name": "r²SCAN", "program": "The DFT code and BoltzTraP2 26.3.1", "known_error": "In our tests on 28 metals, its plasma frequencies missed the measured ones by 13% in the median and were mostly too high, most of all in the magnets Fe and FeSn, at 1.7 and 2.6 times the measured."}, "notes": ["BoltzTraP2 interpolated the bands from 1777 irreducible k-points. The sums over the Fermi surface are at 300 K, without spin–orbit coupling. The plasma frequency is Drude's, unscreened. All electrons are taken to have one mean free path λ, which isn't calculated. Correlations that make electrons heavier are left out."], "values": {"plasma_frequency_eV": 4.65, "rms_fermi_velocity_1e5_m_per_s": 6.25, "resistivity_times_mean_free_path_1e-16_ohm_m2": 15.1, "lowest_plasma_frequency_eV": 4.14, "highest_plasma_frequency_eV": 5.37, "resistivity_times_mean_free_path_along_best_axis_1e-16_ohm_m2": 11.9, "resistivity_times_mean_free_path_along_worst_axis_1e-16_ohm_m2": 18.2}, "structure": {"cell": {"a": 6.957, "b": 4.144, "c": 9.542}, "sites": [["Sc", "2a", 0, 0, 0], ["Mg", "2b", 0.5, 0, 0.1401], ["Pd", "2a", 0, 0, 0.2817], ["Pd", "2b", 0.5, 0, 0.8596], ["Al", "4c", 0.1984, 0, 0.7102], ["Al", "4c", 0.3025, 0, 0.4262]], "relaxed_in": "r²SCAN", "starting_structure": "a calculated one from the Open Quantum Materials Database"}, "ground_state": {"method": "r²SCAN", "program": "dft", "energy_above_hull_meV_per_atom": 29, "magnetic_order": "none"}, "notes_on_the_results": {"notes": ["The plasma frequency is 5.37 eV along b, 4.34 along c and 4.14 along a, with a root mean square of 4.65. On their own k-mesh, these sums have 0.36 states per eV and atom at the Fermi level.", "The resistivity times λ is 11.9 × 10⁻¹⁶ Ω m² along b, 16.7 along c and 18.2 along a, with a harmonic mean of 15.1."]}, "run_times": {"this_property": ["r²SCAN single point with band energies (8 atoms, 320 k-points, bands at 102 k-points): 25 s on 4 vCPUs (AMD EPYC).", "r²SCAN single point with band energies, 6 runs (8 atoms, 320 k-points): from 10 s (bands at 264 k-points) to 33 s (bands at 1,777 k-points) on 16 vCPUs (AMD EPYC), summing to 1.7 min.", "BoltzTraP2, band interpolation and Boltzmann transport, 4 runs (8 atoms, 5 bands): from 7 s (102 irreducible k-points) to 19 s (1,777 irreducible k-points) on 4 vCPUs (AMD EPYC), summing to 42 s.", "Together these used 32 vCPU-minutes."]}}